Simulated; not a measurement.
{"formula": "LaPt5Sn2", "space_group": "Immm", "property": "Mössbauer parameters", "of": {"nucleus": "119Sn"}, "method": {"name": "r²SCAN", "program": "dft", "known_error": "In our tests its isomer shifts missed 27 measured ones by 0.12 mm/s on average, and its splittings were typically a quarter off, and too large for tin(II)."}, "notes": ["The parameters are for atoms at rest. Velocities are for the γ ray of 23.87 keV. The splitting has the sign of eQVzz, for the excited level's tabulated quadrupole moment Q of −132 mb (Stone, IAEA, INDC(NDS)-0833, 2021).", "The isomer shift is against CaSnO₃ or SnO₂, from the density at the nucleus by a straight line that is fitted to the measured shifts of 27 sites. How well it ranks similar crystals hasn't been tested.", "Spin–orbit coupling is left out, which can move the gradients at and beside Pt and Sn. In our tests it moved some heavy elements' by next to nothing, and Bi's in Bi₂Se₃ by over half."], "values": {"sites": {"Sn": {"isomer_shift_mm_per_s": 1.52, "quadrupole_splitting_mm_per_s": -1.21, "Vzz_1e21_V_per_m2": 14.5, "asymmetry": 0.05, "Vzz_axis": "along a"}}}, "structure": {"cell": {"a": 4.07, "b": 7.138, "c": 10.995}, "sites": [["La", "2a", 0, 0, 0], ["Pt", "2d", 0.5, 0, 0.5], ["Pt", "8l", 0, 0.1984, 0.374], ["Sn", "4j", 0.5, 0, 0.2572]], "relaxed_in": "r²SCAN", "starting_structure": "a guess, made by putting other elements into a known structure and scaling its cell"}, "ground_state": {"method": "r²SCAN", "program": "dft", "energy_above_hull_meV_per_atom": 149, "magnetic_order": "none"}, "notes_on_the_results": {"notes": ["By Löwdin's projections, Sn's valence shell holds 1.41 s and 2.77 p electrons, of which the p orbital along the axis of Vzz holds 0.84 electrons, and the two across it 0.96 each on average. These counts move charge from anions to cations, so they compare only between sites with like neighbours, and to about 0.03 electron. In our tests an imbalance of under 0.2 electron followed the gradient poorly. In a few test crystals an s electron was worth about +3.6 mm/s of shift, and a p electron −0.4."]}, "run_times": {"this_property": ["r²SCAN single point with electric field gradients, 2 runs (8 atoms): 13 s (1,296 k-points) and 20 s (2,400 k-points) on 16 vCPUs (AMD EPYC).", "r²SCAN single point (8 atoms, 540 k-points): 28 s on 4 vCPUs (AMD EPYC).", "Together these used 11 vCPU-minutes."]}}